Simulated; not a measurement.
{"formula": "EuMgRuH6", "space_group": "F-43m", "property": "band gap", "method": {"name": "HSE06, without phonons or spin–orbit coupling", "program": "our DFT code", "known_error": "In our tests on three rock-salt chalcogenides of divalent europium, HSE06's gap was 1 to 1.5 eV narrower than the measured one, and we have no test on its other compounds."}, "notes": ["The least direct gap is taken within one spin.", "With divalent europium this gap depends on the code: VASP's is usually about 0.3 eV narrower than our DFT code's.", "HSE06 with spin–orbit coupling isn't set up here for magnets.", "The remaining notes are on the crystal's structure and ground state.", "r²SCAN can make the volume of a compound of divalent Eu 5% too small.", "r²SCAN puts europium's filled 4f states too high, so the real gap may be much wider than r²SCAN's.", "r²SCAN can choose the wrong magnetic order, or give one to a crystal that really has none."], "structure": {"cell": {"a": 7.071}, "sites": [["Eu", "4a", 0, 0, 0], ["Mg", "4b", 0.5, 0.5, 0.5], ["Ru", "4c", 0.25, 0.25, 0.25], ["H", "24g", 0.0093, 0.25, 0.25]], "relaxed_in": "r²SCAN", "starting_structure": "a calculated one, made by putting other elements into a structure from the Materials Project or the Crystallography Open Database and relaxing it with the learned potential PET-OMat"}, "values": {"band_gap_eV": 1.59, "gap_type": "indirect, but nearly direct", "valence_top_at": "L", "conduction_bottom_at": "X", "least_direct_gap_eV": 1.61, "least_direct_gap_at": "X", "band_gap_with_spin_orbit_eV": null}, "ground_state": {"method": "r²SCAN", "program": "our DFT code", "energy_above_hull_meV_per_atom": 39, "band_gap_eV": 0.13, "magnetic_order": "ferromagnetic"}, "notes_on_the_results": {"notes": ["Both edges belong to the majority spin."]}, "run_times": {"this_property": ["Our DFT code, HSE06 single point with band energies (9 atoms, 5×5×5 k-mesh, bands at 4 k-points, spin-polarised): 26 s on 16 vCPUs (Intel Xeon)."]}}